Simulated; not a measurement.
{"formula": "CrTaO4", "space_group": "I4_1md", "property": "magnetic ground state among collinear orders", "method": {"name": "r²SCAN+U (U = 1 eV on Cr)", "program": "dft", "known_error": "On oxides and halides with a U in our tests, it told rightly whether a magnet has a net moment or is an antiferromagnet in 158 of 184, missed measured ordered moments by 0.3 μB on average, and gave an order to 10 of 11 that really have none. Its competing phases and elements may have used one too. Put on one zero, their energies agreed within 0.13 meV per atom in nine of ten, but about one magnetic run in fifty ended in another state."}, "notes": ["The moments are spins alone, and a site's is that within a sphere whose radius is about 0.4 of its atom's shortest bond.", "The values with spin–orbit coupling rest on a further run, with no atom moved and the spins started along c. All the others leave it out.", "In our tests on oxides, the gap in r²SCAN with a U missed measured ones by 0.5 eV on average, and was about as often too wide as too narrow."], "caution": "Some of these results are doubtful; see the notes after them.", "values": {"magnetic_order": "antiferromagnetic", "kind_of_order_is_decided_in_this_method": true, "net_moment_μB_per_formula_unit": 0.0, "site_moments_μB": {"Cr": [2.44, -2.44]}, "with_spin_orbit": {"sizes_of_spin_moments_μB": {"Cr": 2.44}}, "without_it_on_the_same_k_points": {"sizes_of_spin_moments_μB": {"Cr": 2.44}}, "list_of_orders": [{"order": "the ground state's order (spins opposed in 1/4 of the Cr–Cr pairs at 3.62 Å, half at 5.55 Å, 3/4 at 5.60 Å and all at 6.03 Å)", "energy_meV_per_magnetic_atom": -0.7}, {"order": "parallel spins", "energy_meV_per_magnetic_atom": 0}, {"order": "spins opposed in half of the Cr–Cr pairs at 3.62 Å, half at 5.55 Å, half at 5.60 Å and none at 6.03 Å", "energy_meV_per_magnetic_atom": 1.9}, {"order": "spins opposed in half of the Cr–Cr pairs at 3.62 Å, half at 5.55 Å, half at 5.60 Å and all at 6.03 Å", "energy_meV_per_magnetic_atom": 2.0}, {"order": "spins opposed in all of the Cr–Cr pairs at 3.62 Å, none at 5.55 Å, all at 5.60 Å and none at 6.03 Å", "energy_meV_per_magnetic_atom": 8.5}]}, "structure": {"cell": {"a": 6.583, "c": 6.034}, "sites": [["Cr", "4a", 0, 0, 0], ["Ta", "4a", 0, 0, 0.4897], ["O", "8b", 0, 0.1958, 0.7503], ["O", "8b", 0, 0.1982, 0.2559]], "relaxed_in": "r²SCAN+U (U = 1 eV on Cr)", "starting_structure": "a calculated one from the Materials Project"}, "ground_state": {"method": "r²SCAN+U", "program": "dft", "energy_above_hull_meV_per_atom": 0}, "notes_on_the_results": {"notes": ["By their coarse meshes of k-points, the list's energies can be several meV off.", "Only estimates put some other structures of this formula higher, so one may still be lower. They rest partly on a stored DFT result in the DFT code's r²SCAN+U+rVV10, shifted by a fit to the scale of the DFT code's r²SCAN+U, and partly on a structure that a learned potential relaxed, and DFT didn't.", "Spins are opposed in 1/4 of the Cr–Cr pairs at 3.62 Å. The spins form (101) layers 1.1 to 3.3 Å apart, two up and two down.", "This is the lowest state found from eight collinear starts. The list's distances and energies, per Cr, are from rougher runs with fewer k-points, on the structure relaxed from parallel spins. With the full k-points, and relaxed only where that promised a gain, this state lies 0.7 meV per Cr below parallel spins. Relaxing this order promised next to no gain, so its structure is the one to which the parallel start relaxed. The list leaves out further states, from +3.4 up."]}}